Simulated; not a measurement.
{"formula": "KBCF6", "space_group": "P2_1/c", "property": "effective masses", "method": {"name": "r²SCAN without spin–orbit coupling or phonons, as the bare bands' conductivity masses, averaged over each edge's carriers at 300 K", "program": "The DFT code and BoltzTraP2 26.3.1", "known_error": "We have no test on bands as narrow as its holes', whose masses depend strongly on the functional, and whose real carriers often hop as small polarons, while in our tests the electrons' masses of 12 semiconductors were 8% off HSE06's."}, "notes": ["A carrier's mass is the harmonic mean over directions.", "The distance to the next band is the least at one k-point, among the states within 0.1 eV of the edge.", "A density-of-states mass gives the effective density of states at 300 K, and can lie under the conductivity mass where a band isn't parabolic.", "Values are capped at 50 mₑ. A heavier mass is only rough, and the interpolation's noise can make it far too light.", "Coordinates of k are in the reciprocal axes of the conventional cell.", "The remaining notes are on the crystal's structure and ground state.", "The gap of a halide in r²SCAN is typically 25 to 35% too narrow, by our tests."], "values": {"electron_mass_mₑ": 0.99, "electron_masses_by_direction_mₑ": {"at 13° from the normal to the bc plane": 0.94, "across that direction": 1.0}, "electron_density_of_states_mass_mₑ": 0.98, "effective_density_of_conduction_states_at_300_K_per_cm3": 2.4e+19, "conduction_bottom_at": "Γ", "distance_to_the_next_conduction_band_eV": 0.12, "hole_mass_mₑ": 26, "hole_masses_by_direction_mₑ": {"at 8° from a": 14, "at 8° from the normal to the ab plane": 35, "along b": "over 50"}, "hole_density_of_states_mass_mₑ": 16, "effective_density_of_valence_states_at_300_K_per_cm3": 1.6e+21, "valence_top_at": "near k = (0.04, 0, −0.43)", "distance_to_the_next_valence_band_eV": 0.0}, "structure": {"cell": {"a": 4.776, "b": 16.272, "c": 6.283, "beta": 102.85}, "sites": [["K", "4e", 0.1891, 0.1547, 0.226], ["B", "4e", 0.2769, 0.6618, 0.8431], ["C", "4e", 0.3844, 0.5814, 0.7266], ["F", "4e", 0.0298, 0.6946, 0.7057], ["F", "4e", 0.1983, 0.5168, 0.7066], ["F", "4e", 0.2206, 0.6379, 0.0441], ["F", "4e", 0.3581, 0.0522, 0.6653], ["F", "4e", 0.4118, 0.5969, 0.517], ["F", "4e", 0.5029, 0.2209, 0.6169]], "relaxed_in": "r²SCAN", "starting_structure": "a measured one from the Crystallography Open Database"}, "ground_state": {"method": "r²SCAN", "program": "dft", "energy_above_hull_meV_per_atom": 219, "magnetic_order": "none"}, "notes_on_the_results": {"notes": ["Holes, whose edge lies at a point near k = (0.04, 0, −0.43): 13.9 mₑ at 8° from a, 35.2 at 8° from the normal to the ab plane and 71 along b, with a harmonic mean of 26.1. Their density-of-states mass, with all bands and valleys, is 15.7 mₑ. At the edge's own wavevector, the next band lies 0.02 eV lower. Among the states within 0.1 eV of the edge, that vertical distance falls to zero."]}, "run_times": {"this_property": ["r²SCAN single point with band energies, 6 runs (36 atoms, 20 k-points): from 16 s (bands at 44 k-points) to 66 s (bands at 320 k-points) on 16 vCPUs (AMD EPYC), summing to 3.6 min.", "r²SCAN single point with band energies (36 atoms, 20 k-points, bands at 1 k-point): 17 s on 4 vCPUs (AMD EPYC).", "BoltzTraP2, band interpolation and Boltzmann transport (36 atoms, 6 bands, 514 irreducible k-points): 15 s on 4 vCPUs (AMD EPYC).", "Together these used 59 vCPU-minutes."]}}